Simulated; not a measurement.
{"material": "amorphous In₀.₆Y₀.₄O₀.₉₁N₀.₃₉ on GaAs", "family": "amorphous insulators on silicon, germanium and other cubic channels", "design": {"channel": "GaAs", "host": "In", "guest": "Y", "share": 0.4, "nitrogen": 0.3}, "what": "one periodic stack of amorphous In₀.₆Y₀.₄O₀.₉₁N₀.₃₉ and GaAs(001), with two interfaces", "formula": "Ga48In37Y25As40N28O63", "method": "A stack is periodic, with two abrupt interfaces on GaAs(001), and has no native oxide, interlayer, hydrogen or fixed charge. Both of the channel's faces end in Ga. The insulator has just enough extra anions to take the electrons of the faces' cut bonds. The insulator was melted and quenched between the faces by the learned potential PET-MAD, with every mass set to 25 u, under restraints that keep the channel whole, its back bonds free of anions, the anions apart and the film unpolarised. Then r²SCAN relaxed it for up to about eight steps at one k-point, with the channel's inner planes held, and lined up the two sides by the potentials at their atoms. The insulator's edges are medians over 6 cells of the glass alone, which PET-MAD quenched and r²SCAN relaxed. They are from PBE0 with 1/ε∞ of exact exchange, in one snapshot of PET-MAD's zero-point and 300 K vibrations. The channel's edges are HSE06's at r²SCAN's lattice, with the valence edge raised as spin–orbit coupling raises r²SCAN's. The code is our DFT code, but for the channel's lattice and spin–orbit shift and the glass's ε∞, which are VASP's.", "check_against_measurements": {"summary": "This method failed its check, against internal photoemission from one group on 12 channels and photoemission from seven groups on silicon. Between channels, a change in the insulator's conduction edge over the channel's valence edge was 0.68 eV off (root mean square), where 0.5 was allowed and predicting no change gives 0.70. A change of insulator was 0.69 eV off for electrons, against 0.64, and 0.87 for holes, against 0.92. Without silica, both were about twice as far off as predicting no change. Against internal photoemission, the conduction edges of insulators other than silica lay 0.5 eV too low on silicon, on average, and 0.5 eV too high on germanium. Barriers for holes were 0.7 eV too high on average, and Al₂O₃'s and HfO₂'s on silicon 0.9 to 2.3 eV too high. Nine of the alloy channels weren't compared, SiGe among them. The channel's gap, which the barrier for electrons subtracts, is unchecked, as are the density, the permittivity and the bonds.", "properties": {}}, "caveats": ["The potential feels no long-range field, and it sets where the ions near the interface end up, and so the interface's dipole. Melting eight pairs again in r²SCAN moved their mean barriers by up to 0.7 eV, and the standard errors leave that out.", "A stack has a gap if r²SCAN gives it over 0.3 eV at its one k-point. The others are averaged in, and the mean is unsound if they are the majority.", "By our own rule, a cell is partly crystallised if its cations' strongest Bragg peak is over half a perfect crystal's. Glassy ones have 0.15 to 0.4 of it, and some lie between.", "The hybrid's gaps of these glasses can miss those of real films by about 2 eV either way. Silica's is 9.9 eV against a measured 8.9 (Afanas'ev and Stesmans, 2000)."], "this_stack": {"electron_barrier_ev": -0.595, "hole_barrier_ev": 1.595, "r2scan_gap_at_one_k_point_ev": 0.793}, "mean_of_all_stacks": {"electron_barrier_ev": -0.629, "hole_barrier_ev": 1.632, "percent_with_a_gap": 80.0}, "partly_crystallised": false, "strongest_bragg_peak_of_the_cations": 0.23, "mean_atom_of_the_channel_faces": {"bonds_to_insulator_anions": 2.0, "bonds_to_insulator_cations": 0.0, "bonds_along_the_face": 0.0, "share_with_under_four_bonds": 0.062}, "largest_force_left_ev_angstrom": 0.058, "quench_ps": 14.1, "structure_from_learned_potential": {"lattice_angstrom": [[11.336, 0.0, 0.0], [0.0, 11.336, 0.0], [0.0, 0.0, 34.804]], "sites_fractional": [["Ga", 0.0155, 0.0161, 0.4071], ["Ga", 0.2404, 0.2334, 0.4038], ["Ga", 0.004, 0.5068, 0.4088], ["Ga", 0.3076, 0.7565, 0.4125], ["Ga", 0.4971, 0.0096, 0.4103], ["Ga", 0.7838, 0.2798, 0.4071], ["Ga", 0.4752, 0.4464, 0.411], ["Ga", 0.8172, 0.8221, 0.4069], ["As", 0.1331, 0.3838, 0.3665], ["As", 0.3762, 0.119, 0.3644], ["As", 0.1412, 0.8686, 0.3715], ["As", 0.3932, 0.6137, 0.369], ["As", 0.6293, 0.3705, 0.3685], ["As", 0.8816, 0.1301, 0.3661], ["As", 0.6323, 0.8813, 0.3719], ["As", 0.8799, 0.6399, 0.371], ["Ga", 0.0054, 0.2571, 0.3262], ["Ga", 0.2488, 0.9937, 0.326], ["Ga", 0.0088, 0.7549, 0.3276], ["Ga", 0.256, 0.5049, 0.3259], ["Ga", 0.5022, 0.2484, 0.3258], ["Ga", 0.7518, 0.0043, 0.3267], ["Ga", 0.5097, 0.7504, 0.3277], ["Ga", 0.7515, 0.5065, 0.3279], ["As", 0.125, 0.125, 0.285], ["As", 0.375, 0.375, 0.285], ["As", 0.125, 0.625, 0.285], ["As", 0.375, 0.875, 0.285], ["As", 0.625, 0.125, 0.285], ["As", 0.875, 0.375, 0.285], ["As", 0.625, 0.625, 0.285], ["As", 0.875, 0.875, 0.285], ["Ga", 0.0, 0.0, 0.2443], ["Ga", 0.25, 0.25, 0.2443], ["Ga", 0.0, 0.5, 0.2443], ["Ga", 0.25, 0.75, 0.2443], ["Ga", 0.5, 0.0, 0.2443], ["Ga", 0.75, 0.25, 0.2443], ["Ga", 0.5, 0.5, 0.2443], ["Ga", 0.75, 0.75, 0.2443], ["As", 0.125, 0.375, 0.2036], ["As", 0.375, 0.125, 0.2036], ["As", 0.125, 0.875, 0.2036], ["As", 0.375, 0.625, 0.2036], ["As", 0.625, 0.375, 0.2036], ["As", 0.875, 0.125, 0.2036], ["As", 0.625, 0.875, 0.2036], ["As", 0.875, 0.625, 0.2036], ["Ga", 0.0, 0.25, 0.1629], ["Ga", 0.25, 0.0, 0.1629], ["Ga", 0.0, 0.75, 0.1629], ["Ga", 0.25, 0.5, 0.1629], ["Ga", 0.5, 0.25, 0.1629], ["Ga", 0.75, 0.0, 0.1629], ["Ga", 0.5, 0.75, 0.1629], ["Ga", 0.75, 0.5, 0.1629], ["As", 0.125, 0.125, 0.1221], ["As", 0.375, 0.375, 0.1221], ["As", 0.125, 0.625, 0.1221], ["As", 0.375, 0.875, 0.1221], ["As", 0.625, 0.125, 0.1221], ["As", 0.875, 0.375, 0.1221], ["As", 0.625, 0.625, 0.1221], ["As", 0.875, 0.875, 0.1221], ["Ga", 0.0, 0.0007, 0.0821], ["Ga", 0.2496, 0.2524, 0.0805], ["Ga", 0.9988, 0.5005, 0.082], ["Ga", 0.2509, 0.7511, 0.0787], ["Ga", 0.4992, 0.0042, 0.0796], ["Ga", 0.7499, 0.2465, 0.0797], ["Ga", 0.4962, 0.51, 0.0761], ["Ga", 0.7384, 0.7538, 0.0798], ["As", 0.1225, 0.3797, 0.0405], ["As", 0.3697, 0.1274, 0.0379], ["As", 0.1245, 0.8823, 0.0407], ["As", 0.3688, 0.6417, 0.0303], ["As", 0.631, 0.3768, 0.036], ["As", 0.877, 0.1175, 0.0398], ["As", 0.6151, 0.8817, 0.0353], ["As", 0.8694, 0.6224, 0.0417], ["Ga", 0.0167, 0.2343, 0.0012], ["Ga", 0.2258, 0.0195, 0.9941], ["Ga", 0.988, 0.7591, 0.0037], ["Ga", 0.2288, 0.5072, 0.9937], ["Ga", 0.473, 0.2806, 0.9998], ["Ga", 0.7808, 0.968, 0.997], ["Ga", 0.4606, 0.8109, 0.9848], ["Ga", 0.7993, 0.4621, 0.999], ["N", 0.3687, 0.3741, 0.5125], ["O", 0.1417, 0.7005, 0.6286], ["O", 0.7552, 0.0486, 0.9507], ["N", 0.3253, 0.9048, 0.9609], ["Y", 0.9611, 0.753, 0.7665], ["Y", 0.7204, 0.1122, 0.5022], ["O", 0.5472, 0.0676, 0.7181], ["O", 0.9936, 0.9728, 0.5555], ["N", 0.2123, 0.0044, 0.843], ["N", 0.0108, 0.6627, 0.7041], ["Y", 0.9378, 0.6788, 0.6341], ["O", 0.687, 0.3961, 0.6182], ["O", 0.2519, 0.5293, 0.8184], ["N", 0.4661, 0.1998, 0.5955], ["N", 0.4892, 0.5263, 0.8793], ["N", 0.8737, 0.25, 0.8063], ["N", 0.2075, 0.405, 0.6051], ["Y", 0.7151, 0.8133, 0.6811], ["Y", 0.9639, 0.5419, 0.5482], ["In", 0.7132, 0.465, 0.6761], ["N", 0.5573, 0.0691, 0.457], ["In", 0.5002, 0.3367, 0.5579], ["O", 0.3925, 0.8445, 0.7799], ["O", 0.6322, 0.8285, 0.8073], ["O", 0.9378, 0.9376, 0.7959], ["N", 0.8006, 0.5648, 0.5099], ["Y", 0.9443, 0.0409, 0.6537], ["In", 0.2553, 0.5855, 0.5982], ["In", 0.2062, 0.3753, 0.5416], ["In", 0.0165, 0.4819, 0.7184], ["O", 0.7499, 0.1203, 0.5653], ["N", 0.5008, 0.74, 0.5112], ["Y", 0.7567, 0.7198, 0.9478], ["O", 0.9254, 0.1193, 0.5002], ["O", 0.5354, 0.5138, 0.6692], ["In", 0.2178, 0.9915, 0.4647], ["In", 0.5236, 0.2094, 0.761], ["In", 0.0423, 0.3638, 0.6345], ["O", 0.958, 0.7185, 0.5724], ["Y", 0.2836, 0.5172, 0.8772], ["In", 0.307, 0.9525, 0.8961], ["O", 0.9154, 0.9751, 0.8738], ["O", 0.163, 0.0563, 0.7452], ["O", 0.7926, 0.7723, 0.7381], ["O", 0.4157, 0.085, 0.7902], ["O", 0.9181, 0.3696, 0.4165], ["N", 0.0868, 0.6496, 0.9747], ["N", 0.3221, 0.1302, 0.6642], ["O", 0.1467, 0.7875, 0.7875], ["N", 0.1744, 0.5797, 0.5405], ["Y", 0.9825, 0.2755, 0.4689], ["In", 0.2444, 0.9533, 0.786], ["In", 0.5394, 0.4816, 0.8222], ["O", 0.7351, 0.1475, 0.6561], ["N", 0.3184, 0.8434, 0.6871], ["In", 0.0412, 0.5595, 0.923], ["O", 0.6782, 0.2649, 0.896], ["O", 0.3736, 0.318, 0.4267], ["Y", 0.61, 0.575, 0.6046], ["Y", 0.498, 0.9479, 0.8294], ["O", 0.367, 0.9011, 0.4338], ["Y", 0.5951, 0.0815, 0.9193], ["O", 0.9262, 0.727, 0.8296], ["N", 0.7102, 0.5471, 0.8047], ["O", 0.3063, 0.5979, 0.7155], ["O", 0.8458, 0.8821, 0.6374], ["In", 0.4554, 0.9073, 0.7267], ["In", 0.274, 0.9616, 0.6428], ["O", 0.7757, 0.5207, 0.9486], ["In", 0.5346, 0.7002, 0.895], ["O", 0.7482, 0.6381, 0.6533], ["N", 0.9623, 0.2061, 0.6138], ["Y", 0.3103, 0.1949, 0.8338], ["O", 0.4813, 0.5779, 0.7746], ["O", 0.0924, 0.9459, 0.6344], ["N", 0.9073, 0.9191, 0.4368], ["O", 0.7624, 0.896, 0.5164], ["O", 0.5413, 0.9701, 0.5479], ["Y", 0.2993, 0.6639, 0.7796], ["N", 0.9457, 0.4639, 0.8778], ["In", 0.3719, 0.0685, 0.5606], ["In", 0.426, 0.5634, 0.4994], ["In", 0.8402, 0.3562, 0.9206], ["O", 0.9601, 0.4825, 0.7759], ["O", 0.1407, 0.2465, 0.8019], ["In", 0.1759, 0.725, 0.6897], ["O", 0.0259, 0.3379, 0.5272], ["O", 0.3486, 0.0639, 0.4995], ["O", 0.19, 0.4582, 0.9398], ["In", 0.6404, 0.6969, 0.7662], ["Y", 0.0718, 0.8602, 0.8526], ["O", 0.3834, 0.3013, 0.7346], ["N", 0.1204, 0.1354, 0.9688], ["In", 0.4598, 0.8013, 0.572], ["O", 0.4376, 0.0748, 0.8795], ["Y", 0.5391, 0.1024, 0.654], ["N", 0.6599, 0.3363, 0.7334], ["O", 0.6567, 0.7472, 0.5791], ["O", 0.9256, 0.2009, 0.9052], ["O", 0.4161, 0.8159, 0.8685], ["Y", 0.7873, 0.8672, 0.8407], ["O", 0.1186, 0.9133, 0.9136], ["O", 0.9053, 0.347, 0.9781], ["N", 0.8864, 0.8554, 0.9725], ["O", 0.0544, 0.5296, 0.458], ["O", 0.1631, 0.6767, 0.8922], ["Y", 0.2605, 0.2753, 0.943], ["In", 0.6929, 0.7126, 0.5195], ["In", 0.4926, 0.9182, 0.4901], ["O", 0.353, 0.3837, 0.9851], ["O", 0.7366, 0.7176, 0.8842], ["In", 0.7882, 0.2237, 0.7083], ["In", 0.6888, 0.4309, 0.4925], ["In", 0.1917, 0.7744, 0.9463], ["O", 0.3024, 0.6599, 0.4555], ["N", 0.4253, 0.6541, 0.6105], ["In", 0.7814, 0.2484, 0.6062], ["N", 0.5549, 0.7535, 0.7131], ["Y", 0.7209, 0.9318, 0.5851], ["In", 0.15, 0.661, 0.4866], ["In", 0.5032, 0.3392, 0.8968], ["O", 0.1219, 0.853, 0.4926], ["O", 0.1172, 0.3506, 0.6918], ["N", 0.127, 0.1324, 0.4348], ["N", 0.3068, 0.9086, 0.5835], ["O", 0.5444, 0.4899, 0.4569], ["Y", 0.9645, 0.0264, 0.9333], ["Y", 0.8123, 0.1525, 0.8592], ["O", 0.4822, 0.2225, 0.9484], ["N", 0.3193, 0.3183, 0.8841], ["In", 0.9403, 0.9256, 0.4984], ["O", 0.5041, 0.302, 0.8157], ["O", 0.2083, 0.183, 0.5638], ["O", 0.926, 0.1105, 0.7149], ["In", 0.2989, 0.2527, 0.6198], ["O", 0.5639, 0.5047, 0.5462], ["In", 0.4358, 0.6958, 0.6703], ["In", 0.8278, 0.5856, 0.8505], ["In", 0.0222, 0.3698, 0.8235], ["Y", 0.4514, 0.4714, 0.7232], ["Y", 0.9974, 0.1062, 0.7754], ["In", 0.4425, 0.2275, 0.4768], ["Y", 0.1101, 0.8423, 0.5788], ["In", 0.7835, 0.3927, 0.7791], ["O", 0.9465, 0.5008, 0.6095], ["O", 0.5967, 0.9321, 0.6378], ["O", 0.875, 0.3883, 0.6886], ["N", 0.5734, 0.78, 0.9472], ["O", 0.7762, 0.2674, 0.4613], ["O", 0.6035, 0.2715, 0.5111], ["In", 0.0204, 0.1553, 0.5577], ["O", 0.6689, 0.0187, 0.8602], ["Y", 0.2319, 0.2094, 0.7155]]}, "structure_after_r2scan": {"lattice_angstrom": [[11.336, 0.0, 0.0], [0.0, 11.336, 0.0], [0.0, 0.0, 34.804]], "sites_fractional": [["Ga", 0.0109, 0.0121, 0.4073], ["Ga", 0.2355, 0.2314, 0.4039], ["Ga", 0.9943, 0.5129, 0.4165], ["Ga", 0.2953, 0.7562, 0.4092], ["Ga", 0.4897, 0.0035, 0.4094], ["Ga", 0.7816, 0.2805, 0.4071], ["Ga", 0.4648, 0.4446, 0.4124], ["Ga", 0.8139, 0.8204, 0.4072], ["As", 0.1264, 0.3886, 0.3703], ["As", 0.3725, 0.1189, 0.3641], ["As", 0.1362, 0.869, 0.3703], ["As", 0.391, 0.6125, 0.3685], ["As", 0.6251, 0.3723, 0.3697], ["As", 0.8806, 0.1314, 0.3666], ["As", 0.6303, 0.8798, 0.3718], ["As", 0.8783, 0.6388, 0.3725], ["Ga", 0.006, 0.259, 0.3269], ["Ga", 0.2474, 0.9935, 0.3253], ["Ga", 0.0054, 0.752, 0.3274], ["Ga", 0.2531, 0.5026, 0.3268], ["Ga", 0.5018, 0.2488, 0.3261], ["Ga", 0.7508, 0.0039, 0.3268], ["Ga", 0.5081, 0.7485, 0.3276], ["Ga", 0.7501, 0.5055, 0.3285], ["As", 0.125, 0.125, 0.285], ["As", 0.375, 0.375, 0.285], ["As", 0.125, 0.625, 0.285], ["As", 0.375, 0.875, 0.285], ["As", 0.625, 0.125, 0.285], ["As", 0.875, 0.375, 0.285], ["As", 0.625, 0.625, 0.285], ["As", 0.875, 0.875, 0.285], ["Ga", 0.0, 0.0, 0.2443], ["Ga", 0.25, 0.25, 0.2443], ["Ga", 0.0, 0.5, 0.2443], ["Ga", 0.25, 0.75, 0.2443], ["Ga", 0.5, 0.0, 0.2443], ["Ga", 0.75, 0.25, 0.2443], ["Ga", 0.5, 0.5, 0.2443], ["Ga", 0.75, 0.75, 0.2443], ["As", 0.125, 0.375, 0.2036], ["As", 0.375, 0.125, 0.2036], ["As", 0.125, 0.875, 0.2036], ["As", 0.375, 0.625, 0.2036], ["As", 0.625, 0.375, 0.2036], ["As", 0.875, 0.125, 0.2036], ["As", 0.625, 0.875, 0.2036], ["As", 0.875, 0.625, 0.2036], ["Ga", 0.0, 0.25, 0.1629], ["Ga", 0.25, 0.0, 0.1629], ["Ga", 0.0, 0.75, 0.1629], ["Ga", 0.25, 0.5, 0.1629], ["Ga", 0.5, 0.25, 0.1629], ["Ga", 0.75, 0.0, 0.1629], ["Ga", 0.5, 0.75, 0.1629], ["Ga", 0.75, 0.5, 0.1629], ["As", 0.125, 0.125, 0.1221], ["As", 0.375, 0.375, 0.1221], ["As", 0.125, 0.625, 0.1221], ["As", 0.375, 0.875, 0.1221], ["As", 0.625, 0.125, 0.1221], ["As", 0.875, 0.375, 0.1221], ["As", 0.625, 0.625, 0.1221], ["As", 0.875, 0.875, 0.1221], ["Ga", 0.997, 0.0024, 0.0818], ["Ga", 0.2489, 0.2521, 0.0801], ["Ga", 0.999, 0.4998, 0.0822], ["Ga", 0.2496, 0.751, 0.0789], ["Ga", 0.498, 0.0043, 0.0793], ["Ga", 0.7478, 0.2463, 0.0798], ["Ga", 0.4952, 0.5099, 0.0767], ["Ga", 0.7375, 0.7535, 0.0798], ["As", 0.1187, 0.376, 0.0403], ["As", 0.3663, 0.1251, 0.0371], ["As", 0.1196, 0.8798, 0.0412], ["As", 0.3645, 0.6382, 0.0312], ["As", 0.6247, 0.3739, 0.0372], ["As", 0.8692, 0.1136, 0.0392], ["As", 0.6102, 0.8763, 0.0356], ["As", 0.8668, 0.619, 0.0427], ["Ga", 0.0089, 0.2305, 0.0014], ["Ga", 0.2188, 0.0148, 0.9945], ["Ga", 0.984, 0.7538, 0.0041], ["Ga", 0.221, 0.5062, 0.9937], ["Ga", 0.467, 0.2815, 0.9994], ["Ga", 0.7735, 0.9597, 0.9967], ["Ga", 0.4513, 0.8029, 0.9857], ["Ga", 0.7916, 0.4589, 0.001], ["N", 0.3642, 0.3424, 0.5132], ["O", 0.1367, 0.6872, 0.6251], ["O", 0.7415, 0.0341, 0.95], ["N", 0.3189, 0.9014, 0.9612], ["Y", 0.9552, 0.7301, 0.7673], ["Y", 0.7133, 0.0978, 0.501], ["O", 0.538, 0.0584, 0.717], ["O", 0.9741, 0.9587, 0.5592], ["N", 0.2058, 0.9999, 0.8424], ["N", 0.9967, 0.6681, 0.6976], ["Y", 0.9325, 0.6628, 0.6256], ["O", 0.6733, 0.3772, 0.6179], ["O", 0.1948, 0.4989, 0.8193], ["N", 0.4569, 0.1846, 0.5969], ["N", 0.4677, 0.5195, 0.8753], ["N", 0.9002, 0.2542, 0.8043], ["N", 0.2017, 0.3961, 0.6043], ["Y", 0.727, 0.7828, 0.6838], ["Y", 0.954, 0.5266, 0.5363], ["In", 0.7012, 0.4471, 0.6761], ["N", 0.5502, 0.0589, 0.4568], ["In", 0.4963, 0.3178, 0.5583], ["O", 0.3794, 0.8282, 0.7806], ["O", 0.6235, 0.8199, 0.8062], ["O", 0.9264, 0.9272, 0.7934], ["N", 0.7801, 0.5474, 0.51], ["Y", 0.9321, 0.025, 0.6501], ["In", 0.2565, 0.5748, 0.5968], ["In", 0.2037, 0.356, 0.5415], ["In", 0.0128, 0.4865, 0.7104], ["O", 0.7387, 0.102, 0.5647], ["N", 0.4873, 0.729, 0.5092], ["Y", 0.744, 0.7116, 0.9475], ["O", 0.9193, 0.1055, 0.502], ["O", 0.53, 0.505, 0.6682], ["In", 0.2124, 0.9848, 0.4638], ["In", 0.5158, 0.2069, 0.7566], ["In", 0.0311, 0.3553, 0.6309], ["O", 0.9743, 0.7007, 0.5624], ["Y", 0.2611, 0.4999, 0.8785], ["In", 0.3016, 0.9495, 0.8958], ["O", 0.9116, 0.9724, 0.8723], ["O", 0.1562, 0.0343, 0.7417], ["O", 0.7848, 0.7437, 0.742], ["O", 0.4108, 0.0722, 0.7866], ["O", 0.9097, 0.3754, 0.4228], ["N", 0.0888, 0.6441, 0.9763], ["N", 0.3128, 0.1254, 0.6667], ["O", 0.136, 0.7769, 0.7911], ["N", 0.2273, 0.5666, 0.5347], ["Y", 0.9777, 0.253, 0.4678], ["In", 0.2361, 0.9441, 0.7857], ["In", 0.5337, 0.464, 0.8203], ["O", 0.7227, 0.1289, 0.6544], ["N", 0.3139, 0.839, 0.6868], ["In", 0.0287, 0.5592, 0.9254], ["O", 0.6706, 0.2671, 0.8938], ["O", 0.3683, 0.3124, 0.4272], ["Y", 0.6031, 0.5597, 0.6041], ["Y", 0.4924, 0.9407, 0.8284], ["O", 0.3596, 0.898, 0.4322], ["Y", 0.5961, 0.089, 0.9152], ["O", 0.9168, 0.719, 0.8308], ["N", 0.7031, 0.5323, 0.8052], ["O", 0.2567, 0.5895, 0.725], ["O", 0.8322, 0.865, 0.6353], ["In", 0.4496, 0.8971, 0.7294], ["In", 0.2605, 0.9615, 0.6442], ["O", 0.7571, 0.5159, 0.952], ["In", 0.5212, 0.69, 0.8946], ["O", 0.7494, 0.6177, 0.6524], ["N", 0.9506, 0.196, 0.6128], ["Y", 0.311, 0.1861, 0.8317], ["O", 0.4616, 0.5656, 0.775], ["O", 0.0827, 0.9287, 0.6354], ["N", 0.9048, 0.9163, 0.4382], ["O", 0.7529, 0.8802, 0.5156], ["O", 0.5333, 0.9547, 0.548], ["Y", 0.2783, 0.6476, 0.7842], ["N", 0.9297, 0.4681, 0.8838], ["In", 0.3642, 0.0578, 0.5608], ["In", 0.4057, 0.5448, 0.5041], ["In", 0.829, 0.3553, 0.922], ["O", 0.959, 0.4929, 0.7686], ["O", 0.1614, 0.2366, 0.7863], ["In", 0.17, 0.7214, 0.6867], ["O", 0.0247, 0.3291, 0.5238], ["O", 0.3423, 0.0458, 0.5003], ["O", 0.1795, 0.4511, 0.9387], ["In", 0.6253, 0.6818, 0.7674], ["Y", 0.0652, 0.8519, 0.8531], ["O", 0.3837, 0.3079, 0.7296], ["N", 0.1124, 0.1296, 0.9694], ["In", 0.446, 0.7886, 0.5679], ["O", 0.4351, 0.0673, 0.8778], ["Y", 0.5284, 0.0815, 0.6538], ["N", 0.6681, 0.3211, 0.7339], ["O", 0.6586, 0.7276, 0.5773], ["O", 0.9089, 0.1935, 0.9082], ["O", 0.41, 0.8133, 0.8687], ["Y", 0.7813, 0.8644, 0.8384], ["O", 0.1111, 0.9071, 0.9138], ["O", 0.8975, 0.3454, 0.9795], ["N", 0.8806, 0.847, 0.9726], ["O", 0.0271, 0.5531, 0.4673], ["O", 0.1574, 0.6707, 0.8925], ["Y", 0.2506, 0.2692, 0.944], ["In", 0.6755, 0.6969, 0.5171], ["In", 0.4835, 0.9069, 0.4886], ["O", 0.348, 0.3844, 0.9838], ["O", 0.7203, 0.7151, 0.8835], ["In", 0.7877, 0.212, 0.7045], ["In", 0.6769, 0.4132, 0.4892], ["In", 0.1886, 0.7697, 0.9461], ["O", 0.2836, 0.6584, 0.4504], ["N", 0.4235, 0.6496, 0.6092], ["In", 0.7686, 0.2327, 0.6043], ["N", 0.5506, 0.7445, 0.7128], ["Y", 0.7107, 0.9127, 0.5826], ["In", 0.1534, 0.6697, 0.4894], ["In", 0.4905, 0.3398, 0.8981], ["O", 0.1195, 0.8555, 0.4973], ["O", 0.1123, 0.3451, 0.6896], ["N", 0.1227, 0.1264, 0.4351], ["N", 0.3009, 0.9009, 0.5857], ["O", 0.5287, 0.4835, 0.4594], ["Y", 0.9559, 0.0181, 0.9336], ["Y", 0.8218, 0.1517, 0.857], ["O", 0.4804, 0.2228, 0.9481], ["N", 0.3074, 0.3046, 0.8839], ["In", 0.9318, 0.9109, 0.5001], ["O", 0.4883, 0.2893, 0.8122], ["O", 0.1961, 0.167, 0.5659], ["O", 0.9193, 0.092, 0.7115], ["In", 0.2912, 0.2437, 0.6213], ["O", 0.5418, 0.492, 0.5482], ["In", 0.4551, 0.743, 0.6597], ["In", 0.8161, 0.579, 0.8526], ["In", 0.0556, 0.3761, 0.8075], ["Y", 0.4202, 0.4887, 0.7176], ["Y", 0.9942, 0.0894, 0.7706], ["In", 0.4372, 0.211, 0.476], ["Y", 0.1097, 0.8381, 0.5774], ["In", 0.7912, 0.3873, 0.7781], ["O", 0.9405, 0.4879, 0.6007], ["O", 0.572, 0.8978, 0.6402], ["O", 0.8712, 0.3785, 0.6841], ["N", 0.5581, 0.7536, 0.9491], ["O", 0.7688, 0.2512, 0.4604], ["O", 0.602, 0.2575, 0.5121], ["In", 0.0103, 0.1407, 0.5576], ["O", 0.6693, 0.0225, 0.8561], ["Y", 0.2238, 0.2095, 0.7197]]}, "definitions": "The barrier for holes is the channel's valence edge less the insulator's, and that for electrons is the insulator's conduction edge less the channel's. By our own rule, the glass's valence edge passes over one filled level for every 20 anions, which in oxides usually puts it 0.2 to 0.7 eV under the highest, and with nitrogen can put it further. Its conduction edge passes over up to as many empty levels that are spread over fewer than ten atoms.", "run_times": ["r²SCAN and HSE06 on the channel's crystal in our DFT code (8 atoms): 46 s on 16 vCPUs (Intel Xeon).", "melt, quench and vibrations of the glass with PET-MAD, 6 runs (115 atoms): 1,806 to 2,741 s each on 4 vCPUs (AMD EPYC).", "r²SCAN relaxation of the glass in our DFT code, 6 runs (115 atoms): 207 to 934 s each on 16 vCPUs (AMD EPYC, Intel Xeon).", "levels of the glass in our DFT code, once with HSE06 and twice with dielectric-dependent PBE0, 6 runs (115 atoms): 429 to 728 s each on 16 vCPUs (AMD EPYC, Intel Xeon).", "melt and quench of the insulator on the channel with PET-MAD, 10 runs (241 atoms): 912 to 1,546 s each on 16 vCPUs (AMD EPYC).", "r²SCAN relaxation of the stack in our DFT code, 10 runs (241 atoms): 264 to 825 s each on 16 vCPUs (AMD EPYC, Intel Xeon)."]}